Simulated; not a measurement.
{"formula": "Cs3OsF7", "space_group": "P4/mbm", "property": "Bader charges", "method": {"name": "r²SCAN, with Bader's analysis of the density", "program": "our DFT code", "known_error": "In our tests on over 100 crystals, our DFT code's and VASP's mean charges of an element differed by 0.01 e in the median, and by about 0.3 e at most, in perchlorates, where our DFT code's match a calculation with all the electrons."}, "notes": ["Sites are numbered by element in the order of the structure's list, and are given only where an element's atoms differ by 0.05 e or more.", "A Bader charge is not an oxidation state: in a salt it's usually smaller, and in an alloy it also counts how the atoms share the space.", "Our own script averages the atoms' charges, and gives any maximum of the density on a bond between two like atoms of a non-metal or metalloid to those atoms.", "The values leave out spin–orbit coupling.", "The remaining notes are on the crystal's structure and ground state.", "The magnetic orders were compared without spin–orbit coupling, which is strong on Os, and can change which is lowest.", "r²SCAN can choose the wrong magnetic order, or give one to a crystal that really has none."], "caution": "The crystal's structure or ground state is in some doubt; see the notes after the results.", "structure": {"cell": {"a": 8.517, "c": 6.265}, "sites": [["Cs", "2a", 0, 0, 0], ["Cs", "4h", 0.189, 0.689, 0.5], ["Os", "2d", 0, 0.5, 0], ["F", "2b", 0, 0, 0.5], ["F", "4g", 0.1636, 0.6636, 0], ["F", "8k", 0.3856, 0.8856, 0.218]], "relaxed_in": "r²SCAN", "starting_structure": "a calculated one from the Alexandria database"}, "values": {"mean_charges_e": {"Cs": 0.93, "Os": 2.32, "F": -0.73}, "charges_of_unlike_sites_e": {"F1": -0.89, "F2": -0.71, "F3": -0.7}, "mean_basin_volumes_Å3": {"Cs": 34.9, "Os": 11.7, "F": 15.8}}, "ground_state": {"method": "r²SCAN", "program": "our DFT code", "energy_above_hull_meV_per_atom": 0, "magnetic_order": "ferromagnetic", "kind_of_order_is_decided_in_this_method": false}, "notes_on_the_results": {"notes": ["The remaining notes are on the crystal's structure and ground state.", "The magnetic order is undecided, since the lowest states are too close to rank with confidence.", "The gap depends on the order: in r²SCAN and on the same k-points, another state, with opposed spins and no net moment, has a gap that is 0.06 eV wider.", "Without a U, the gap in r²SCAN of a compound with moments on an open d shell can be several times too narrow.", "By the formula's charges, its Os has four 5d electrons, and in an octahedron spin–orbit coupling usually leaves such an ion with no moment (J = 0). So the real crystal may well have no moments on Os, and no order of them. In our tests K₂OsBr₆ and Ba₂YIrO₆ kept their moments even with the coupling, though both are really non-magnetic (Warzanowski et al., doi:10.1103/PhysRevB.108.125120, 2023; and Hammerath et al., arXiv:1707.06027, 2017)."]}, "run_times": {"this_property": ["Our DFT code, r²SCAN single point with Bader charges (22 atoms, 108 k-points, spin-polarised): 25 s on 16 vCPUs (AMD EPYC)."]}}